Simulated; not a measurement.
{"formula": "SrCaAuBi", "space_group": "F-43m", "property": "effective masses", "method": {"name": "r²SCAN+rVV10 without spin–orbit coupling or phonons, as the bare bands' conductivity masses, averaged over each edge's carriers at 300 K", "program": "The DFT code and BoltzTraP2 26.3.1", "known_error": "In our tests on two lead chalcogenides, of whose gaps spin–orbit coupling takes much, masses without it were about four times the measured ones or more."}, "notes": ["The distance to the next band is the least at one k-point, among the states within 0.1 eV of the edge.", "Coordinates of k are in the reciprocal axes of the conventional cell.", "The remaining notes are on the crystal's structure and ground state.", "The ground state's two gaps alone don't show whether spin–orbit coupling has inverted the bands.", "Without spin–orbit coupling, the gap in r²SCAN+rVV10 of a compound of Pb, Bi or Po can be far wider than the real one, as it is in PbTe and Bi₂Te₃.", "With spin–orbit coupling a gap in r²SCAN+rVV10 is usually too narrow, unless the bands are inverted, so it needn't be nearer the real one than the gap without."], "caution": "Some of these results are doubtful; see the notes after them.", "values": {"electron_mass_mₑ": 0.15, "electron_density_of_states_mass_mₑ": 1.4, "effective_density_of_conduction_states_at_300_K_per_cm3": 4.3e+19, "conduction_bottom_at": "near k = (0.4, 0, 0)", "distance_to_the_next_conduction_band_eV": 0.2, "hole_mass_mₑ": 0.15, "hole_density_of_states_mass_mₑ": 0.65, "effective_density_of_valence_states_at_300_K_per_cm3": 1.3e+19, "valence_top_at": "L", "distance_to_the_next_valence_band_eV": 1.14}, "structure": {"cell": {"a": 7.726}, "sites": [["Sr", "4a", 0, 0, 0], ["Ca", "4b", 0.5, 0.5, 0.5], ["Au", "4c", 0.25, 0.25, 0.25], ["Bi", "4d", 0.75, 0.75, 0.75]], "relaxed_in": "r²SCAN+rVV10", "starting_structure": "a calculated one from the Alexandria database"}, "ground_state": {"method": "r²SCAN+rVV10", "program": "dft", "energy_above_hull_meV_per_atom": 54, "magnetic_order": "none"}, "notes_on_the_results": {"notes": ["Spin–orbit coupling, which is left out, takes much of HSE06's gap, so the real masses may be far from these, and even several times lighter.", "HSE06 puts the conduction bottom at L, so the electrons' masses may differ from these.", "Spin–orbit coupling may invert these bands, which would make these masses false."]}, "run_times": {"this_property": ["r²SCAN+rVV10 single point with band energies, 6 runs (4 atoms, 6×6×6 k-mesh): from 12 s (bands at 22 k-points) to 24 s (bands at 320 k-points) on 4 vCPUs (AMD EPYC), summing to 1.7 min.", "BoltzTraP2, band interpolation and Boltzmann transport (4 atoms, 4 bands, 589 irreducible k-points): 15 s on 4 vCPUs (AMD EPYC).", "Together these used 7.9 vCPU-minutes."]}}